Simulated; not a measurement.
{"formula": "Y4ZnSi3", "space_group": "Pmm2", "property": "relaxed structure and formation energy", "method": {"name": "r²SCAN", "program": "dft", "known_error": "On alloys and other crystals with few anions or none in our tests, it missed measured formation enthalpies by 0.05 eV per atom and volumes by 1.5% on average. Its competing phases and elements may have used one too. Put on one zero, their energies agreed within 0.13 meV per atom in nine of ten, but about one magnetic run in fifty ended in another state."}, "notes": ["A learned potential took the relaxation's first steps, and DFT finished it. No distortion of lower symmetry was looked for, except any that an order of spins or orbitals brings, so the crystal may be unstable against one.", "The hull is built from a list of measured and predicted phases of these elements, in the same method. Most of those were relaxed by a learned potential and then loosely by DFT, which in a few left the potential's cell as it was.", "In our tests the cohesive energies of 22 transition metals missed by 0.4 eV per atom on average, and a compound carries its elements' errors in proportion.", "The states at the Fermi level are averaged over about 0.1 eV.", "A label such as Y1 counts that element's sites, in the structure's order.", "The formation energy is relative to hcp Y (ferromagnetic in r²SCAN, unlike the real metal; the moments lower that metal by about 40 meV per Y atom), hcp Zn and diamond Si.", "Our list of phases has no other structure of this formula, so none was compared."], "caution": "Some of these results are doubtful; see the notes after them.", "structure": {"cell": {"a": 3.931, "b": 4.244, "c": 10.71}, "sites": [["Y", "1a", 0, 0, 0], ["Y", "1b", 0, 0.5, 0.4941], ["Y", "1c", 0.5, 0, 0.2775], ["Y", "1d", 0.5, 0.5, 0.78], ["Zn", "1a", 0, 0, 0.7061], ["Si", "1b", 0, 0.5, 0.2135], ["Si", "1c", 0.5, 0, 0.5625], ["Si", "1d", 0.5, 0.5, 0.0659]], "relaxed_in": "r²SCAN", "before_relaxation": {"source": "a calculated one from the Alexandria database", "space_group": "Pmm2", "cell": {"a": 3.939, "b": 4.24, "c": 10.731}, "sites": [["Y", "1a", 0, 0, 0], ["Y", "1b", 0, 0.5, 0.493], ["Y", "1c", 0.5, 0, 0.2773], ["Y", "1d", 0.5, 0.5, 0.7804], ["Zn", "1a", 0, 0, 0.7075], ["Si", "1b", 0, 0.5, 0.2126], ["Si", "1c", 0.5, 0, 0.5601], ["Si", "1d", 0.5, 0.5, 0.0648]]}}, "values": {"formation_energy_eV_per_atom": -0.782, "energy_above_hull_meV_per_atom": 5, "cohesive_energy_eV_per_atom": 4.78, "band_gap_eV": 0.0, "states_at_fermi_level_per_eV_per_atom": 0.48, "unenhanced_sommerfeld_coefficient_mJ_per_K2_per_mol_of_atoms": 1.13, "density_g_per_cm3": 4.7, "volume_Å3_per_atom": 22.33, "magnetic_order": "ferromagnetic", "kind_of_order_is_decided_in_this_method": false, "net_moment_μB_per_formula_unit": 0.93, "dimensions_of_bonding": 3, "is_polar": true, "nearest_neighbours_Å": {"Zn–Si": 2.5, "Si–Si": 2.52, "Y–Si": 2.97, "Y–Zn": 3.0}, "neighbours": {"Y1": "6 Si (4 at 2.98 and 2 at 3.12 Å), 1 Zn at 3.15 Å and 6 Y (2 at 3.56 and 4 at 3.73 Å)", "Y2": "5 Si (4 at 2.98 and 1 at 3.00 Å), 2 Zn at 3.11 Å and 6 Y (2 at 3.64 and 4 at 3.71 Å)", "Y3": "7 Si (4 at 2.97, 1 at 3.05 and 2 at 3.10 Å) and 6 Y (2 at 3.56 and 4 at 3.71 Å)", "Y4": "4 Zn at 3.00 Å, 3 Si (1 at 3.06 and 2 at 3.15 Å) and 6 Y (2 at 3.64 and 4 at 3.73 Å)", "Zn": "2 Si at 2.50 Å (104° apart) and 7 Y (4 at 3.00, 2 at 3.11 and 1 at 3.15 Å)", "Si1 and Si3": "2 Si at 2.52 Å (102° apart) and 7 Y at 2.97 to 3.12 Å", "Si2": "2 Zn at 2.50 Å (104° apart) and 7 Y (4 at 2.98, 1 at 3.05 and 2 at 3.15 Å)"}, "shortest_distances_of_other_pairs_Å": {"Zn–Zn": 3.93}, "lowest_mixture_of_other_formulas": [{"formula": "YSi", "space_group": "Cmcm", "share_of_atoms": 0.562, "formation_energy_eV_per_atom": -0.9, "structure_is_from": "the Materials Project"}, {"formula": "Y5Si3", "space_group": "P6_3/mcm", "share_of_atoms": 0.25, "formation_energy_eV_per_atom": -0.784, "structure_is_from": "the Materials Project"}, {"formula": "YZn2", "space_group": "Imma", "share_of_atoms": 0.188, "formation_energy_eV_per_atom": -0.453, "structure_is_by_analogy": true}], "energy_above_that_mixture_meV_per_atom": 5}, "notes_on_the_results": {"notes": ["The relaxed crystal is itself among the listed phases, one from Alexandria.", "The magnetic order is undecided, since a rougher run with opposed spins, which are slight within the atomic spheres, ended near or below parallel spins and wasn't followed up. DFT often gives a metal weak moments that the real one lacks, so this one's may not be real."]}, "run_times": {"relaxation_and_ground_state": ["The learned potential PET-MAD, first guess at the structure, which DFT may not use (8 atoms): 11 s on 4 vCPUs (Intel Xeon).", "r²SCAN single point, 7 runs (8 atoms): from 17 s (196 k-points, light settings) to 47 s (196 k-points, spin-polarised, light settings) on 4 vCPUs (AMD EPYC), summing to 3.5 min.", "r²SCAN single point, 5 runs (spin-polarised): from 31 s (16 atoms, 98 k-points, light settings) to 63 s (16 atoms, 108 k-points, light settings) on 16 vCPUs (AMD EPYC), summing to 3.7 min.", "r²SCAN relaxation, 2 runs (8 atoms): 11 s (240 k-points, 4 steps) and 21 s (200 k-points, spin-polarised, 5 steps) on 16 vCPUs (AMD EPYC).", "r²SCAN single point with band energies (8 atoms, 528 k-points, bands at 240 k-points, spin-polarised): 43 s on 16 vCPUs (AMD EPYC).", "Together these used 94 vCPU-minutes."]}}